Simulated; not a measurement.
{"material": "amorphous SiO₂/largely crystalline HfO₂ with an oxide layer of 75% Dy and 25% Nb", "family": "dipole layers between amorphous silica and largely crystalline hafnia", "design": {"dopant": "Dy", "codopant": "Nb", "share": 25}, "added_cations_1e14_per_cm2": {"Dy": 5.44, "Nb": 1.81}, "method": "Learned potentials made this structure. NEP89 quenched the two films, and PET-MAD relaxed them, and then, with every mass set to 25 u, melted the middle of the stack at 5000 K, held it at 3200 K for 4.5 ps, cooled it to 1400 K in 9 ps and then to 100 K, and relaxed it. r²SCAN in our DFT code at 500 eV (PAW, Γ point, dipole correction) then relaxed it for up to 12 steps, towards 0.12 eV/Å. Atoms tagged 0 stayed where the potentials put them, and those tagged 2 moved as one body. The undoped stacks' and crystalline oxides' values were calculated beforehand in our DFT code, with the same PAW files. A threshold shift is the vacuum step of a blank, which is the same stack with a layer of HfO₂, less this stack's. The learned potential is poor for open 4f shells, so it melted Y in place of Dy, and only the DFT relaxation tells the two apart. There Dy is trivalent, with its 4f electrons held in the core, so their levels are left out of the gap.", "check_against_measurements": "This method missed its check: for six elements, differences between mean shifts were 0.32 V off, where 0.25 was allowed and predicting no change gives 0.44. That supports a large change's direction, and not its size. The other quantities are unchecked. Measured with Dy alone, in other stacks: about −0.25 V from a 1 nm cap, of which an unknown share reached the interface (Van Elshocht et al., Journal of Vacuum Science and Technology B 27, 209, 2009). No measured shift was compared for Nb.", "limits": "There is no silicon channel, gate metal or fixed charge, and the layer was put at the interface by hand. The potentials have no explicit long-range electrostatics. PET-MAD's energies favour large dipoles more than r²SCAN's do, so it probably exaggerates differences between layers. The slab's free faces can set its gap. The melt's height is fixed by an assumed volume for each oxide, which the added thickness mostly repeats.", "note": "This is one small glass. Its step scatters from glass to glass by 0.6 to 1.2 V, depending on the layer, so only the mean of many is a prediction. A state's shares are as our DFT code divides it among the atoms, and another division would give other shares.", "caution": "Some of these results are doubtful; see the notes after them.", "zero_of_the_shifts": "The blank only adds HfO₂ to HfO₂, which should shift nothing, yet its vacuum step lies 0.26 ± 0.05 V from that of the stack with no layer, for an unknown cause. So the zero of these shifts is unsure by about that much, and those from the blank were mostly more negative than the measured ones.", "threshold_shift_of_all_cells_V": {"mean": -0.32, "standard_error": 0.066, "cells": 128, "mean_from_the_stack_with_no_layer": -0.056}, "r2SCAN": {"vacuum_step_hafnia_less_silica_eV": -1.12, "slab_gap_eV": 3.882, "highest_filled_state_shares": {"O": 0.95, "Si": 0.0, "Hf": 0.04, "Dy": 0.0, "Nb": 0.0}, "lowest_empty_state_shares": {"O": 0.33, "Si": 0.01, "Hf": 0.03, "Dy": 0.02, "Nb": 0.6}, "threshold_shift_V": 0.122, "largest_force_left_eV_per_angstrom": 0.061, "dopants": {"Dy": {"effective_coordination_number": 5.73, "oxygen_bond_angstrom": 2.27, "share_of_its_oxygens_on_Si": 0.66, "share_of_its_oxygens_on_Hf": 0.45}, "Nb": {"effective_coordination_number": 4.37, "oxygen_bond_angstrom": 1.915, "share_of_its_oxygens_on_Si": 0.2, "share_of_its_oxygens_on_Hf": 0.6}}, "Si_O_Si_bridges": 40, "oxygens_on_one_Si": 16, "O_O_bonds": 0}, "structure_from_the_learned_potentials": {"cell_angstrom": [10.5, 10.5, 29.0], "elements": "O O Si Si Si Si O Si O O O Si O O O O O O O O Si Si Si Si O O O O O O O Si O O O O O O Si O Si O O O Si Si Si Si O O Si Si Si O O O Si O O O O O O Si Si Si O O O O O O Hf O O O Hf O Hf O O Hf Hf O Hf O O O O Hf O Hf Hf O O O O O O O O O O O O O O O O Hf O O Hf Hf O Hf O O O O Hf Hf Hf O Hf Hf Hf Hf O O O O O O Hf O O O O Hf Hf O O Hf Dy O Dy O O O Dy O Dy Nb O O O Nb O O Dy O O Dy O O", "tags": "0100001111100111010100100100001000100110110110111110111110110001001100001121112222212221222111221122212121111112122221121212122112112221121121211111111111111111111111", "positions_angstrom": [[1.488, 1.186, 6.821], [3.671, 1.427, 9.81], [5.208, 3.607, 6.165], [2.001, 6.512, 8.386], [0.108, 1.765, 7.515], [2.524, 10.424, 6.595], [0.358, 1.646, 9.112], [6.978, 3.043, 12.737], [2.226, 10.445, 13.55], [5.794, 3.87, 16.226], [7.906, 5.997, 11.001], [10.142, 4.735, 7.815], [2.964, 9.984, 8.114], [5.762, 10.011, 12.424], [4.657, 9.457, 10.045], [7.804, 8.643, 10.814], [0.076, 7.246, 5.021], [0.594, 7.706, 11.876], [6.92, 10.474, 6.033], [6.363, 6.403, 15.464], [5.449, 0.636, 6.367], [6.545, 5.991, 6.306], [0.935, 0.944, 13.289], [3.738, 6.014, 6.03], [5.057, 3.62, 7.781], [6.825, 3.907, 9.642], [7.717, 6.801, 5.55], [5.443, 2.107, 5.688], [2.614, 6.814, 5.197], [1.752, 9.341, 5.663], [2.044, 7.22, 9.838], [5.653, 4.68, 8.844], [9.348, 0.839, 7.006], [1.266, 7.563, 7.389], [1.3, 9.79, 10.28], [9.539, 5.99, 6.994], [3.376, 6.123, 7.615], [3.537, 8.513, 12.37], [8.122, 4.492, 10.385], [9.103, 8.836, 6.136], [4.947, 8.926, 11.548], [9.325, 0.043, 10.428], [10.342, 3.314, 7.035], [0.897, 1.432, 11.683], [7.33, 7.317, 11.735], [9.23, 7.217, 5.95], [4.792, 2.535, 16.495], [5.802, 4.953, 14.938], [10.1, 0.13, 13.534], [9.278, 4.49, 9.226], [0.404, 0.636, 10.375], [4.172, 0.146, 8.992], [3.035, 9.096, 13.862], [4.497, 4.967, 9.909], [9.999, 8.165, 9.451], [2.402, 7.756, 14.541], [0.85, 8.228, 10.401], [7.96, 9.428, 8.23], [1.258, 2.277, 14.128], [5.505, 2.726, 12.166], [6.523, 4.466, 5.739], [3.907, 4.44, 5.602], [3.986, 0.092, 5.847], [8.751, 9.182, 9.625], [1.427, 7.761, 5.773], [8.323, 10.082, 6.804], [5.712, 7.464, 11.56], [0.528, 3.325, 18.417], [5.176, 6.732, 5.839], [1.083, 5.178, 8.426], [6.45, 5.825, 7.957], [5.37, 0.556, 7.986], [7.532, 1.749, 19.837], [2.429, 2.981, 19.932], [7.532, 4.288, 22.157], [0.643, 8.504, 18.306], [5.668, 9.893, 18.233], [7.657, 3.106, 18.309], [7.533, 8.069, 23.536], [0.538, 6.822, 21.954], [4.033, 4.293, 22.166], [5.783, 5.404, 22.44], [4.031, 8.072, 23.541], [9.157, 8.208, 19.844], [5.783, 0.16, 22.448], [0.533, 4.292, 22.166], [9.282, 1.523, 23.928], [5.747, 2.908, 20.019], [2.282, 1.528, 23.936], [4.032, 2.824, 23.56], [5.783, 1.525, 23.926], [0.535, 7.059, 19.778], [7.501, 7.026, 19.888], [4.266, 9.383, 14.868], [2.283, 9.22, 23.972], [2.283, 3.972, 23.979], [3.885, 0.412, 18.401], [7.365, 9.711, 14.777], [9.279, 3.968, 23.978], [0.536, 9.546, 22.156], [4.025, 1.574, 21.973], [3.732, 8.433, 18.031], [2.281, 6.777, 23.919], [4.026, 3.033, 17.873], [7.531, 1.57, 21.971], [9.278, 2.924, 20.172], [2.228, 5.698, 20.108], [5.733, 5.797, 20.312], [0.596, 0.513, 18.347], [2.239, 9.684, 18.788], [5.738, 0.389, 20.25], [4.021, 6.822, 21.955], [9.448, 9.748, 18.551], [0.535, 8.07, 23.54], [5.785, 9.216, 23.968], [2.283, 0.166, 22.453], [7.533, 9.543, 22.149], [4.006, 5.812, 18.129], [5.887, 8.232, 19.517], [4.031, 9.547, 22.156], [2.458, 3.791, 14.487], [0.532, 2.823, 23.56], [4.078, 1.796, 19.886], [9.284, 6.773, 23.908], [0.555, 1.891, 19.881], [9.283, 5.404, 22.44], [2.282, 5.41, 22.444], [4.039, 7.089, 19.733], [7.557, 0.194, 18.439], [5.786, 3.97, 23.978], [3.955, 2.41, 15.11], [2.246, 0.458, 20.375], [5.781, 6.776, 23.906], [0.534, 1.575, 21.973], [7.533, 2.821, 23.556], [2.326, 8.215, 20.182], [9.342, 0.426, 20.296], [9.281, 9.213, 23.966], [2.738, 4.327, 12.557], [9.237, 4.319, 18.625], [9.284, 0.16, 22.449], [8.642, 8.756, 16.985], [7.531, 6.816, 21.952], [2.266, 4.413, 18.411], [8.225, 10.102, 12.764], [9.355, 6.908, 15.467], [4.257, 7.361, 16.105], [0.474, 5.863, 18.052], [5.621, 1.154, 16.619], [6.081, 8.528, 16.746], [5.908, 4.47, 18.498], [4.22, 5.311, 14.709], [3.849, 3.22, 10.96], [7.668, 8.069, 15.587], [1.998, 4.549, 16.379], [7.409, 1.653, 13.463], [8.191, 3.507, 11.698], [0.094, 5.619, 15.981], [6.734, 4.306, 13.794], [0.932, 5.316, 14.261], [2.102, 6.466, 12.726], [7.848, 7.752, 13.195], [9.465, 4.331, 16.439], [5.57, 0.629, 14.353], [7.676, 5.814, 18.346], [9.389, 5.671, 20.28]]}, "structure_after_r2SCAN": {"cell_angstrom": [10.5, 10.5, 29.0], "elements": "O O Si Si Si Si O Si O O O Si O O O O O O O O Si Si Si Si O O O O O O O Si O O O O O O Si O Si O O O Si Si Si Si O O Si Si Si O O O Si O O O O O O Si Si Si O O O O O O Hf O O O Hf O Hf O O Hf Hf O Hf O O O O Hf O Hf Hf O O O O O O O O O O O O O O O O Hf O O Hf Hf O Hf O O O O Hf Hf Hf O Hf Hf Hf Hf O O O O O O Hf O O O O Hf Hf O O Hf Dy O Dy O O O Dy O Dy Nb O O O Nb O O Dy O O Dy O O", "tags": "0100001111100111010100100100001000100110110110111110111110110001001100001121112222212221222111221122212121111112122221121212122112112221121121211111111111111111111111", "positions_angstrom": [[1.488, 1.186, 6.821], [3.664, 1.38, 9.854], [5.208, 3.607, 6.165], [2.001, 6.512, 8.386], [0.108, 1.765, 7.515], [2.524, 10.424, 6.595], [0.361, 1.668, 9.104], [7.049, 3.051, 12.656], [2.224, 10.502, 13.425], [5.761, 3.987, 15.905], [7.912, 5.984, 10.975], [10.142, 4.735, 7.815], [2.964, 9.984, 8.114], [5.814, 10.047, 12.231], [4.692, 9.392, 9.926], [7.826, 8.62, 10.761], [0.076, 7.246, 5.021], [0.651, 7.724, 11.858], [6.92, 10.474, 6.033], [6.32, 6.49, 15.195], [5.449, 0.636, 6.367], [6.545, 5.991, 6.306], [0.886, 0.952, 13.254], [3.738, 6.014, 6.03], [5.057, 3.62, 7.781], [6.813, 3.894, 9.641], [7.717, 6.801, 5.55], [5.443, 2.107, 5.688], [2.614, 6.814, 5.197], [1.752, 9.341, 5.663], [2.072, 7.229, 9.832], [5.653, 4.68, 8.844], [9.348, 0.839, 7.006], [1.266, 7.563, 7.389], [1.313, 9.818, 10.261], [9.539, 5.99, 6.994], [3.376, 6.123, 7.615], [3.555, 8.573, 12.233], [8.132, 4.49, 10.348], [9.103, 8.836, 6.136], [4.984, 8.925, 11.436], [9.331, 0.039, 10.38], [10.342, 3.314, 7.035], [0.811, 1.462, 11.667], [7.342, 7.318, 11.682], [9.23, 7.217, 5.95], [4.794, 2.65, 16.212], [5.768, 5.064, 14.628], [10.096, 0.081, 13.529], [9.271, 4.49, 9.195], [0.4, 0.651, 10.354], [4.172, 0.146, 8.992], [3.042, 9.158, 13.717], [4.515, 5.003, 9.91], [10.037, 8.17, 9.427], [2.439, 7.808, 14.395], [0.879, 8.254, 10.389], [7.96, 9.428, 8.23], [1.177, 2.287, 14.102], [5.544, 2.621, 12.194], [6.523, 4.466, 5.739], [3.907, 4.44, 5.602], [3.986, 0.092, 5.847], [8.779, 9.169, 9.595], [1.427, 7.761, 5.773], [8.323, 10.082, 6.804], [5.726, 7.453, 11.51], [0.578, 3.508, 18.096], [5.176, 6.732, 5.839], [1.083, 5.178, 8.426], [6.45, 5.825, 7.957], [5.37, 0.556, 7.986], [7.576, 1.933, 19.477], [2.472, 3.17, 19.624], [7.58, 4.485, 21.8], [0.682, 8.677, 17.968], [5.712, 10.062, 17.913], [7.7, 3.285, 17.955], [7.581, 8.266, 23.179], [0.586, 7.019, 21.597], [4.081, 4.491, 21.809], [5.831, 5.602, 22.083], [4.079, 8.269, 23.185], [9.189, 8.4, 19.488], [5.831, 0.358, 22.092], [0.581, 4.49, 21.809], [9.33, 1.72, 23.572], [5.791, 3.091, 19.664], [2.33, 1.725, 23.579], [4.08, 3.021, 23.203], [5.831, 1.722, 23.569], [0.563, 7.254, 19.436], [7.539, 7.217, 19.537], [4.301, 9.479, 14.668], [2.331, 9.417, 23.616], [2.331, 4.17, 23.622], [3.926, 0.571, 18.069], [7.27, 9.812, 14.575], [9.327, 4.165, 23.621], [0.584, 9.744, 21.799], [4.073, 1.772, 21.616], [3.768, 8.588, 17.729], [2.329, 6.975, 23.562], [4.049, 3.18, 17.577], [7.579, 1.767, 21.614], [9.313, 3.113, 19.825], [2.278, 5.89, 19.78], [5.784, 5.976, 19.958], [0.642, 0.697, 17.992], [2.273, 9.857, 18.453], [5.78, 0.576, 19.896], [4.069, 7.02, 21.599], [9.494, 9.933, 18.188], [0.583, 8.267, 23.184], [5.833, 9.413, 23.611], [2.331, 0.363, 22.097], [7.581, 9.74, 21.793], [4.057, 5.979, 17.799], [5.92, 8.424, 19.229], [4.079, 9.744, 21.799], [2.389, 3.817, 14.274], [0.58, 3.02, 23.204], [4.117, 1.976, 19.536], [9.332, 6.97, 23.551], [0.594, 2.064, 19.528], [9.331, 5.601, 22.083], [2.33, 5.607, 22.088], [4.08, 7.277, 19.408], [7.598, 0.362, 18.102], [5.834, 4.167, 23.622], [3.919, 2.485, 14.859], [2.287, 0.648, 20.022], [5.829, 6.973, 23.55], [0.582, 1.772, 21.616], [7.581, 3.018, 23.2], [2.357, 8.408, 19.858], [9.394, 0.618, 19.94], [9.329, 9.41, 23.609], [2.687, 4.264, 12.34], [9.277, 4.496, 18.285], [9.332, 0.357, 22.092], [8.688, 8.918, 16.66], [7.579, 7.014, 21.595], [2.308, 4.59, 18.12], [8.235, 10.161, 12.653], [9.387, 7.04, 15.214], [4.272, 7.434, 15.876], [0.533, 6.042, 17.729], [5.658, 1.293, 16.324], [6.116, 8.569, 16.538], [5.956, 4.646, 18.149], [4.201, 5.405, 14.319], [3.934, 3.204, 10.918], [7.653, 8.166, 15.338], [2.058, 4.72, 16.092], [7.513, 1.694, 13.399], [8.253, 3.463, 11.606], [0.138, 5.781, 15.676], [6.771, 4.424, 13.537], [0.961, 5.397, 13.967], [2.265, 6.478, 12.544], [7.854, 7.796, 13.128], [9.531, 4.472, 16.125], [5.531, 0.768, 14.068], [7.721, 6.001, 17.995], [9.43, 5.864, 19.931]]}, "notes_on_the_results": {"known_limit": "Where our DFT code holds a lanthanide's 4f shell in the core, it uses pslibrary's PAW files with an added f projector. That projector was set by agreement with VASP, so a repeat in VASP isn't wholly independent. "}, "run_times": ["melt and quench of 2 cells with the learned potential PET-MAD, 64 runs (166 atoms): 2,020 to 5,031 s each on 4 vCPUs (AMD EPYC, Intel Xeon).", "r²SCAN relaxation in our DFT code, 128 runs (166 atoms): 117 to 952 s each on 16 vCPUs (AMD EPYC, Intel Xeon).", "HSE06 single point in our DFT code, 4 runs (166 atoms): 514 to 1,185 s each on 16 vCPUs (AMD EPYC, Intel Xeon)."]}